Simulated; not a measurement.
{"formula": "Na2SnGe2O6(OH)2", "space_group": "P-1", "property": "effective masses", "method": {"name": "r²SCAN without spin–orbit coupling or phonons, as the bare bands' conductivity masses, averaged over each edge's carriers at 300 K", "program": "The DFT code and BoltzTraP2 26.3.1", "known_error": "We have no test on bands as narrow as its holes', whose masses depend strongly on the functional, and whose real carriers often hop as small polarons, while in our tests the electrons' masses of 12 semiconductors were 8% off HSE06's."}, "notes": ["A carrier's mass is the harmonic mean over directions.", "The distance to the next band is the least at one k-point, among the states within 0.1 eV of the edge.", "A density-of-states mass gives the effective density of states at 300 K, and can lie under the conductivity mass where a band isn't parabolic.", "Values are capped at 50 mₑ. A heavier mass is only rough, and the interpolation's noise can make it far too light.", "Coordinates of k are in the reciprocal axes of the conventional cell.", "The remaining notes are on the crystal's structure and ground state.", "The gap in r²SCAN is typically 20 to 30% too narrow, by our tests."], "structure": {"cell": {"a": 5.537, "b": 5.867, "c": 11.365, "alpha": 88, "beta": 79.7, "gamma": 75.77}, "sites": [["Na", "2i", -0.009, 0.8244, 0.6504], ["Na", "2i", 0.2617, 0.4203, 0.062], ["Sn", "1a", 0, 0, 0], ["Sn", "1f", 0.5, 0, 0.5], ["Ge", "2i", 0.1783, 0.2837, 0.7497], ["Ge", "2i", 0.3261, 0.5604, 0.3748], ["O", "2i", 0.1322, 0.5582, 0.2662], ["O", "2i", 0.1644, 0.0637, 0.1406], ["O", "2i", 0.1576, 0.2526, 0.903], ["O", "2i", 0.2467, 0.8323, 0.4466], ["O", "2i", 0.2802, 0.3219, 0.4627], ["O", "2i", 0.2945, 0.0249, 0.6687], ["O", "2i", 0.3135, 0.7388, 0.938], ["O", "2i", 0.3595, 0.496, 0.7079], ["H", "2i", 0.3414, 0.982, 0.1256], ["H", "2i", 0.3131, 0.7011, 0.8557]], "relaxed_in": "r²SCAN", "starting_structure": "a calculated one from the Materials Project"}, "values": {"electron_mass_mₑ": 0.42, "electron_masses_by_direction_mₑ": {"at 13° from b": 0.38, "at 14° from the normal to the bc plane": 0.42, "at 6° from c": 0.48}, "electron_density_of_states_mass_mₑ": 0.42, "effective_density_of_conduction_states_at_300_K_per_cm3": 6.8e+18, "conduction_bottom_at": "Γ", "distance_to_the_next_conduction_band_eV": 1.38, "hole_mass_mₑ": 15, "hole_masses_by_direction_mₑ": {"at 19° from b": 7.6, "at 21° from [1−10]": 16, "at 2° from the normal to the ab plane": "over 50"}, "hole_density_of_states_mass_mₑ": 13, "effective_density_of_valence_states_at_300_K_per_cm3": 1.2e+21, "valence_top_at": "zone-boundary point k = (0.5, 0, 0)", "distance_to_the_next_valence_band_eV": 0.15}, "ground_state": {"method": "r²SCAN", "program": "dft", "energy_above_hull_meV_per_atom": 0, "magnetic_order": "none"}, "notes_on_the_results": {"notes": ["Holes, whose edge lies at the zone-boundary point k = (0.5, 0, 0): 7.58 mₑ at 19° from b, 15.8 at 21° from [1−10] and 110 at 2° from the normal to the ab plane, with a harmonic mean of 14.7. Their density-of-states mass, with all bands and valleys, is 13.1 mₑ. At the edge's own wavevector, the next band lies 0.18 eV lower. Among the states within 0.1 eV of the edge, that vertical distance falls to about 0.15 eV."]}, "run_times": {"this_property": ["r²SCAN single point with band energies, 6 runs (30 atoms, 30 k-points): from 7 s (bands at 1 k-point) to 43 s (bands at 320 k-points) on 16 vCPUs (AMD EPYC), summing to 2.4 min.", "BoltzTraP2, band interpolation and Boltzmann transport (30 atoms, 8 bands, 426 irreducible k-points): 8 s on 4 vCPUs (AMD EPYC).", "Together these used 38 vCPU-minutes."]}}